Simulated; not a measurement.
{"formula": "LaCuSi", "space_group": "Immm", "property": "plasma frequency and Fermi velocity", "method": {"name": "r²SCAN", "program": "The DFT code and BoltzTraP2 26.3.1", "known_error": "In our tests on 28 metals, its plasma frequencies missed the measured ones by 13% in the median and were mostly too high, most of all in the magnets Fe and FeSn, at 1.7 and 2.6 times the measured."}, "notes": ["BoltzTraP2 interpolated the bands from 5067 irreducible k-points. The sums over the Fermi surface are at 300 K, without spin–orbit coupling. The plasma frequency is Drude's, unscreened. All electrons are taken to have one mean free path λ, which isn't calculated. Correlations that make electrons heavier are left out."], "structure": {"cell": {"a": 4.168, "b": 7.377, "c": 8.366}, "sites": [["La", "4i", 0, 0, 0.2582], ["Cu", "4g", 0, 0.3252, 0], ["Si", "4h", 0, 0.3363, 0.5]], "relaxed_in": "r²SCAN", "starting_structure": "a calculated one from the Alexandria database"}, "values": {"plasma_frequency_eV": 2.09, "rms_fermi_velocity_1e5_m_per_s": 3.3, "resistivity_times_mean_free_path_1e-16_ohm_m2": 43.2, "lowest_plasma_frequency_eV": 1.75, "highest_plasma_frequency_eV": 2.31, "resistivity_times_mean_free_path_along_best_axis_1e-16_ohm_m2": 40.8, "resistivity_times_mean_free_path_along_worst_axis_1e-16_ohm_m2": 48.9}, "ground_state": {"method": "r²SCAN", "program": "dft", "energy_above_hull_meV_per_atom": 41, "magnetic_order": "none"}, "notes_on_the_results": {"notes": ["The plasma frequency is 2.31 eV along a, 2.17 along b and 1.75 along c, with a root mean square of 2.09. On their own k-mesh, these sums have 0.33 states per eV and atom at the Fermi level.", "The resistivity times λ is 40.8 × 10⁻¹⁶ Ω m² along a, 40.9 along b and 48.9 along c, with a harmonic mean of 43.2.", "The remaining notes are on the crystal's structure and ground state.", "The crystal lies 41 meV per atom above another structure of this formula, a measured one (COD 1542213) in space group P6_3/mmc."]}, "run_times": {"this_property": ["r²SCAN single point with band energies (6 atoms, 360 k-points, bands at 106 k-points): 19 s on 4 vCPUs (Intel Xeon).", "r²SCAN single point with band energies, 10 runs (6 atoms, 360 k-points): from 5 s (bands at 265 k-points) to 32 s (bands at 1,689 k-points) on 16 vCPUs, summing to 2.7 min.", "BoltzTraP2, band interpolation and Boltzmann transport, 4 runs (6 atoms, 5 bands): from 3 s (106 irreducible k-points) to 16 s (1,840 irreducible k-points) on 4 vCPUs (Intel Xeon), summing to 26 s.", "BoltzTraP2, band interpolation and Boltzmann transport (6 atoms, 5 bands, 5,067 irreducible k-points): 83 s on 32 vCPUs (AMD EPYC).", "Together these used 90 vCPU-minutes."]}}